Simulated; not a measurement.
{"formula": "MgAg2Al", "space_group": "P4/mmm", "property": "Bader charges", "method": {"name": "r²SCAN, with Bader's analysis of the density", "program": "our DFT code", "known_error": "In our tests on over 100 crystals, our DFT code's and VASP's mean charges of an element differed by 0.01 e in the median, and by about 0.3 e at most, in perchlorates, where our DFT code's match a calculation with all the electrons."}, "notes": ["A Bader charge is not an oxidation state: in a salt it's usually smaller, and in an alloy it also counts how the atoms share the space.", "Our own script averages the atoms' charges, and gives any maximum of the density on a bond between two like atoms of a non-metal or metalloid to those atoms.", "Electrons between the atoms, as in an electride, count as an atom's unless the density has a maximum there."], "structure": {"cell": {"a": 4.495, "c": 3.331}, "sites": [["Mg", "1a", 0, 0, 0], ["Ag", "2e", 0, 0.5, 0.5], ["Al", "1c", 0.5, 0.5, 0]], "relaxed_in": "r²SCAN", "starting_structure": "a calculated one from the Open Quantum Materials Database"}, "values": {"mean_charges_e": {"Mg": 1.59, "Ag": -1.23, "Al": 0.88}, "mean_basin_volumes_Å3": {"Mg": 5.7, "Ag": 24.3, "Al": 12.9}}, "ground_state": {"method": "r²SCAN", "program": "our DFT code", "energy_above_hull_meV_per_atom": 28, "magnetic_order": "none"}, "notes_on_the_results": {"notes": ["The remaining notes are on the crystal's structure and ground state.", "The crystal lies 28 meV per atom above another structure of this formula, one from the Materials Project in space group Fm-3m."]}, "run_times": {"this_property": ["Our DFT code, r²SCAN single point with Bader charges (4 atoms, 3,146 k-points): 21 s on 4 vCPUs (Intel Xeon)."]}}